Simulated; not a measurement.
{"formula": "NaPdPS4", "space_group": "I4/mcm", "property": "electronic permittivity and Born charges", "method": {"name": "HSE06 perturbation theory, with the ions held, on the structure from r²SCAN", "program": "dft", "known_error": "In our tests of HSE06 on 19 crystals without moments, the electronic permittivity was typically 2% from the measured one, and at worst 35% too low."}, "notes": ["The indices and the reflectance, at normal incidence, hold well below the gap and above the vibrations, and the polarisability is by Clausius and Mossotti's relation. A single permittivity is a mean over directions, and the single index and the reflectance follow from the mean electronic permittivity. The principal indices are listed lowest first, and the birefringence is their spread.", "Tensors have x along a and y in the plane of a and b, and a Born tensor is that of the atom at its site's listed position, with a row for each direction of the field.", "The structure's stability wasn't tested in HSE06.", "The remaining notes are on the crystal's structure and ground state.", "The gap in r²SCAN is typically 20 to 30% too narrow, by our tests."], "caution": "Some of these results are doubtful; see the notes after them.", "structure": {"cell": {"a": 7.35, "c": 12.362}, "sites": [["Na", "4a", 0, 0, 0.25], ["Pd", "4d", 0, 0.5, 0], ["P", "4b", 0, 0.5, 0.25], ["S", "16l", 0.1497, 0.6497, 0.1415]], "relaxed_in": "r²SCAN", "starting_structure": "a measured one from the Crystallography Open Database"}, "values": {"electronic_permittivity": 4.79, "refractive_index": 2.19, "principal_refractive_indices": [1.908, 1.908, 2.663], "birefringence": 0.755, "reflectance_below_the_gap": 0.139, "electronic_polarisability_Å3_per_formula_unit": 22.3, "electronic_permittivity_tensor": [[3.64, 0, 0], [0, 3.64, 0], [0, 0, 7.09]], "born_charges_e": [{"site": "Na", "mean": 1.3, "tensor": [[1.46, 0, 0], [0, 1.46, 0], [0, 0, 0.97]]}, {"site": "Pd", "mean": 0.54, "tensor": [[-0.1, -0.04, 0], [-0.04, -0.1, 0], [0, 0, 1.81]]}, {"site": "P", "mean": 2.7, "tensor": [[1.45, 0, 0], [0, 1.45, 0], [0, 0, 5.2]]}, {"site": "S", "mean": -1.13, "tensor": [[-0.7, -0.08, -0.05], [-0.08, -0.7, -0.05], [-0.28, -0.28, -2.0]]}]}, "ground_state": {"method": "r²SCAN", "program": "dft", "energy_above_hull_meV_per_atom": 0, "magnetic_order": "none"}, "notes_on_the_results": {"notes": ["Those differ slightly, which adds to the error of any difference between the runs, and can by itself fail a check.", "The field's k-mesh was a little too coarse. So HSE06's response is corrected by two thirds of the change that r²SCAN shows from that mesh to a converged one, since HSE06's electronic permittivity changed by about that share in our tests. Uncorrected, the mean electronic permittivity is 4.65.", "Where the gap without exact exchange is narrow or closed, as it is here, HSE06's electronic permittivity can be far off."]}, "run_times": {"this_property": ["HSE06 single point (14 atoms, 16 k-points): 11 s on 16 vCPUs (AMD EPYC).", "HSE06 DFPT permittivity and Born charges with their ground state (14 atoms, 16 k-points): 6.8 min on 16 vCPUs (AMD EPYC).", "r²SCAN DFPT permittivity and Born charges with their ground state (14 atoms, 16 k-points): 77 s on 4 vCPUs (AMD EPYC).", "r²SCAN DFPT permittivity and Born charges with their ground state (14 atoms, 75 k-points, further k-points of its own for the field's response): 21 s on 16 vCPUs (AMD EPYC).", "Together these used 2.0 vCPU-hours."]}}